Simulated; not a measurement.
{"property": "migration barrier, by several methods", "host": "TiO2", "host_structure": "anatase", "defect": "interstitial Al", "charge": 3, "unpaired_electrons": 0, "definition": "The highest point of the lowest path that was found on which the guest can travel without end in at least one direction, counted from the defect's lowest form (a form is a relaxed local minimum), at a fixed charge and spin. As for diffusion in equilibrium, the path needn't pass through that form, though a guest that starts there has to get out of it first. The guest may take a host atom's site while that atom stays beside it (within 3.3 Å for the lowest form, unless the path has a lower one, and about 4.7 Å on the way, or 0.3 Å more in the larger cell). It leaves out the energy to form the defect, and any trapping at others. That path is r²SCAN's, for travel in all three dimensions. A rough first look in r²SCAN tried the charges +3 and +1, and set aside +1, for which it had no lowest form that held its carriers. This one was taken as the only one left. It needn't be the stable one at a given Fermi level.", "in_every_method": "The structures are r²SCAN's, in fixed supercells on the host's r²SCAN lattice, and the other methods' values are at those. A method shares the doubts of those that it builds on. There is no zero-point, thermal or spin–orbit term, and the two functionals have no added dispersion term. The values are for supercells with no spin polarisation, and a state with opposite moments on two parts of the defect can be lower. A charged cell has a uniform background, and no correction, which would nearly cancel in a barrier.", "check_against_measurements": "The only measured barriers of interstitials in oxides were of H, Li and He in TiO₂, SnO₂ and In₂O₃. The methods agreed far better with each other than with those. The search can miss a lower form or path, which no later method would mend, and a measured barrier can include trapping or be along a harder direction.", "methods": [{"method": "r²SCAN", "program": "dft", "how": "Plane-wave PAW DFT, on the host's r²SCAN lattice, with the supercell fixed and all atoms free. Forms were relaxed from many starts and joined by climbing-image elastic bands, in r²SCAN at 420 eV, in 96 sites with one mean-value k-point. The search then went on from its low forms and hops in 216 sites with one mean-value k-point. In all it took 59 relaxations and 37 bands in r²SCAN. r²SCAN's barrier is from single points on the deciding structures, at 520 eV with 2×2×2 k-points. Those runs were made earlier, and aren't among the times below.", "known_error": "It missed 5 measured barriers in oxides by 0.42 eV on average (at worst 1.16 too low).", "barrier_eV": 1.09}, {"method": "HSE06", "program": "dft", "how": "r²SCAN's value, plus the change from r²SCAN to HSE06 in self-consistent single points, in 96 sites at 520 eV with one mean-value k-point.", "known_error": "It missed 5 measured barriers in oxides by 0.44 eV on average (at worst 1.17 too low).", "barrier_eV": 1.12}, {"method": "RPA+ on r²SCAN's orbitals", "program": "dft", "how": "r²SCAN's value, plus the change from r²SCAN to exact exchange with random-phase correlation and a local short-range correction, evaluated once on r²SCAN's orbitals. That is for the whole cell of 96 sites at 500 eV, without the cores' correlation, at the one k-point (½, ½, 0).", "known_error": "It missed 5 measured barriers in oxides by 0.47 eV on average (at worst 1.16 too low). Another k-point moved its change by up to 0.24 eV in a test with a small gap, and by 0.03 or less in four others.", "barrier_eV": 1.07, "each_run_with_its_scf": ["27.7 minutes on 32 vCPUs, with 24 GiB", "26.9 minutes on 32 vCPUs, with 24 GiB"]}, {"method": "RPA+ on HSE06's orbitals", "program": "dft", "how": "HSE06's value, plus the change from HSE06 to exact exchange with random-phase correlation and a local short-range correction, evaluated once on HSE06's orbitals. That is for the whole cell of 96 sites at 500 eV, without the cores' correlation, at the one k-point (½, ½, 0).", "known_error": "It missed 5 measured barriers in oxides by 0.47 eV on average (at worst 1.16 too low). Other k-points moved its change by up to 0.05 eV in five hops in Si and Ge.", "barrier_eV": 1.1, "each_run_with_its_scf": ["37.0 minutes on 32 vCPUs, with 33 GiB", "31.6 minutes on 32 vCPUs, with 33 GiB"]}, {"method": "CCSD(T) embedded in RPA+", "program": "dft", "how": "The value in RPA+ on HSE06's orbitals, plus the change when coupled cluster with singles, doubles and perturbative triples replaces it for 56 electrons on and around 1 Al and 7 O, in the same cell and at the same k-point. It keeps about 8 to 11 virtual natural orbitals for each occupied one, with an MP2 correction for more. The rest of the crystal stays in RPA+.", "known_error": "It missed 5 measured barriers in oxides by 0.46 eV on average (at worst 1.13 too low). A larger region or more virtual orbitals moved it by up to 0.03 eV in five simple closed-shell hops.", "barrier_eV": 1.08, "each_run_with_its_scf_and_rpa": ["66.0 minutes on 32 vCPUs, with 35 GiB", "70.3 minutes on 32 vCPUs, with 34 GiB"]}], "warnings_in_those_runs": {"correlation_precision": "With these settings, the correlated method runs partly below double precision."}, "structures": {"about": "r²SCAN's places in the smaller cell, in Å, of the atoms near the change, at the minimum and then at the saddle, where like atoms are paired by nearness. The saddle needn't lie beside the minimum, so the arrows needn't show a single hop, and an atom's periodic image may be nearer to the guest than the place that is shown. A star marks CCSD(T)'s region.", "unit_cell_ang": [[3.778, 0.0, 0.0], [0.0, 3.778, 0.0], [0.0, 0.0, 9.583]], "supercell_ang": [[-7.556, -7.556, 0.0], [7.556, -7.556, 0.0], [0.0, 7.556, 9.583]], "atoms": ["Al* 0.00 0.00 0.00 → 0.00 0.60 0.50", "O* 0.00 1.65 -0.74 → 0.00 1.90 -0.72", "O* 1.83 0.00 -0.07 → 1.62 -0.01 0.00", "O* -1.83 0.00 -0.07 → -1.62 -0.01 0.00", "O* 0.00 0.00 1.85 → 0.00 0.00 2.20", "O* 0.00 -1.65 -0.74 → 0.00 -1.96 -0.81", "O* -1.99 1.89 1.54 → -1.77 1.86 1.49", "O* 1.99 1.89 1.54 → 1.77 1.86 1.49", "Ti 1.98 0.00 2.00 → 2.07 -0.08 2.06", "Ti -1.99 0.00 2.00 → -2.07 -0.08 2.06", "Ti 2.02 2.00 -0.44 → 2.06 2.05 -0.48", "Ti -2.02 2.00 -0.44 → -2.06 2.05 -0.48", "Ti -2.02 -2.00 -0.44 → -1.91 -1.95 -0.45", "Ti 2.02 -2.00 -0.44 → 1.91 -1.95 -0.45", "O 1.99 -1.90 1.54 → 2.03 -1.89 1.57", "O -1.99 -1.90 1.54 → -2.03 -1.89 1.57", "O 0.00 0.00 -3.18 → 0.00 0.00 -3.17"]}, "run_times": ["r²SCAN single point, in the DFT code, 2 runs (97 atoms): 11 to 12 s each on 16 vCPUs (AMD EPYC).", "HSE06 single point, in the DFT code, 2 runs (97 atoms): 72 s each on 16 vCPUs (AMD EPYC).", "RPA+ single point on r²SCAN's orbitals, in the DFT code, 2 runs (97 atoms): 1,617 to 1,661 s each on 32 vCPUs (AMD EPYC).", "RPA+ single point on HSE06's orbitals, in the DFT code, 2 runs (97 atoms): 1,901 to 2,224 s each on 32 vCPUs (AMD EPYC).", "CCSD(T) within RPA+ single point on HSE06's orbitals, in the DFT code, 2 runs (97 atoms): 3,961 to 4,220 s each on 32 vCPUs (AMD EPYC)."]}